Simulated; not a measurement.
{"formula": "Sc8Ru2Sn", "space_group": "Imm2", "property": "Mössbauer parameters", "of": {"nucleus": "99Ru"}, "method": {"name": "r²SCAN", "program": "dft", "known_error": "In our tests its isomer shifts missed 11 measured ones by 0.06 mm/s on average, of a range of 1.9."}, "notes": ["The parameters are for atoms at rest. Velocities are for the γ ray of 89.4 keV. The coupling is eQVzz, for the excited level's tabulated quadrupole moment Q of +231 mb (Stone, IAEA, INDC(NDS)-0833, 2021).", "The isomer shift is against Ru metal, from the density at the nucleus by a straight line that is fitted to the measured shifts of 11 sites. Four of those are complex ions, which we calculated in salts of our own choice. We haven't compared this nucleus's calculated couplings with measured ones.", "Spin–orbit coupling is left out, which can move the gradients at and beside Sn. In our tests it moved some heavy elements' by next to nothing, and Bi's in Bi₂Se₃ by over half.", "Where the asymmetry is near 1, the signs and Vzz's axis say little."], "structure": {"cell": {"a": 4.899, "b": 14.77, "c": 6.496}, "sites": [["Sc", "2a", 0, 0, 0], ["Sc", "2b", 0, 0.5, 0.2385], ["Sc", "4d", 0, 0.1736, 0.6549], ["Sc", "4d", 0, 0.2102, 0.114], ["Sc", "4d", 0, 0.3864, 0.7922], ["Ru", "4d", 0, 0.3302, 0.4165], ["Sn", "2a", 0, 0, 0.4427]], "relaxed_in": "r²SCAN", "starting_structure": "a calculated one from the Alexandria database"}, "values": {"sites": {"Ru": {"isomer_shift_mm_per_s": 0.13, "quadrupole_coupling_mm_per_s": 0.54, "Vzz_1e21_V_per_m2": 6.97, "asymmetry": 0.82, "Vzz_axis": "towards a neighbouring Sc"}}}, "ground_state": {"method": "r²SCAN", "program": "dft", "energy_above_hull_meV_per_atom": 64, "magnetic_order": "none"}, "notes_on_the_results": {"notes": ["By Löwdin's projections, Ru's d orbitals hold 7.56 electrons, and dxy + dx²−y² − (dxz + dyz)/2 − dz² is −0.01, with z along the axis of Vzz. These counts move charge from anions to cations, so they compare only between sites with like neighbours, and to about 0.03 electron. A positive imbalance makes Vzz more positive, but uneven p orbitals, which aren't counted, often outweigh it."]}, "run_times": {"this_property": ["r²SCAN single point with electric field gradients, 2 runs (11 atoms): 13 s (432 k-points) and 31 s (960 k-points) on 16 vCPUs (AMD EPYC).", "r²SCAN single point (11 atoms, 432 k-points): 18 s on 16 vCPUs (AMD EPYC).", "Together these used 17 vCPU-minutes."]}}